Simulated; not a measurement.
{"formula": "Ta2Sb2S7", "space_group": "Imm2", "property": "point defect", "of": {"defect": "Br on S's site", "site": ["S", "4d", 0, 0.3909, 0.5844]}, "method": {"name": "r²SCAN+rVV10 supercell at one k-point, searched from several starting structures in PBEsol, corrected for its size, and set against HSE06's band edges", "program": "VASP 6.6.1, with our DFT code for the band edges and the permittivity, and pydefect 0.10.1 for the correction"}, "notes": ["Charges from +1 to −1 were calculated, in a supercell of 55 atoms whose images lie 12.2 Å apart. There, at one mean-value k-point, away from Γ, VASP relaxed twelve defect structures with PBEsol, and then, with r²SCAN+rVV10, the best at each charge that the defect held. A relaxation stops, often at its first step in the second functional, once it is predicted to gain under 4 meV more in the first or 8 meV in the second, and that gain is counted. One that runs out of steps may have up to 50 meV left. The size correction (after Kumagai and Oba) uses a static permittivity of 10 to 81 by axis. Of three sites it is on the one that is lowest at a charge of +1, by 0.29 and 0.36 eV in PBEsol. Its other charges were started only there, and on another site its levels may differ. Of the four sites that S has, only three were calculated.", "Only the nearest neighbours are listed, so longer bonds may be left out."], "caution": "Some of these results are doubtful; see the notes after them.", "structure": {"cell": {"a": 3.467, "b": 13.276, "c": 12.176}, "sites": [["Ta", "2a", 0, 0, 0], ["Ta", "2b", 0, 0.5, 0.2583], ["Sb", "4d", 0, 0.2009, 0.5314], ["S", "2a", 0, 0, 0.6011], ["S", "4d", 0, 0.1147, 0.8477], ["S", "4d", 0, 0.3072, 0.1767], ["S", "4d", 0, 0.3909, 0.5844]], "relaxed_in": "r²SCAN+rVV10", "starting_structure": "a calculated one from the Alexandria database"}, "values": {"host_band_gap_eV": 0.65, "stable_charges": [1, 0], "further_charges_may_be_stable": true, "transition_levels": [{"charges": "+1/0", "above_valence_band_eV": 0.64, "below_conduction_band_eV": 0.01, "kind": "shallow donor"}], "formation_energy_with_fermi_level_at_valence_band_top_eV": {"+1": 0.95, "0": 1.59}, "formation_energy_with_fermi_level_in_mid_gap_eV": 1.28, "growth_for_these_energies": {"favours_the_defect": "most", "chemical_potentials_from_elements_at_0_K_eV": {"Br": -1.08, "S": -0.52}, "in_equilibrium_with": ["the phases into which the crystal would decompose, in its place", "Br₂ gas at 1000 K and 1 bar", "solid TaS₂ from the Materials Project", "solid Ta₂₇S₅₀ from the Materials Project"]}}, "ground_state": {"method": "r²SCAN+rVV10", "program": "our DFT code", "energy_above_hull_meV_per_atom": 108, "magnetic_order": "none"}, "notes_on_the_results": {"notes": ["Aligned by the mean electrostatic potential, HSE06's valence-band top lies 0.13 eV below r²SCAN+rVV10's, and its conduction-band bottom 0.16 eV above r²SCAN+rVV10's, whose gap is 0.36 eV with the supercell's settings. These values leave out spin–orbit coupling, which narrows the ground state's gap by 0.02 eV. Unless it is said below, a deep level stays put while those edges move, so its depth changes by that edge's shift.", "The level (+1/0) is shallow: no deeper state of its electron was found by a search that began in PBEsol, and a hydrogen-like model with a calculated band mass of 0.61 free-electron masses binds it by roughly 0.014 eV.", "At a charge of +1, it has 2 Ta at 2.65 Å, 1 Sb at 2.95 Å and 1 S at 2.97 Å, where S had 2 Ta at 2.48 Å, 1 Sb at 2.60 Å and 1 S at 2.90 Å.", "These energies put the crystal 108 meV per atom above its competing phases of other formulas, so it is taken as level with them, which narrows the chemical potentials' range or fixes them.", "At a charge of −1 the extra electrons spread widely from each of the search's usual starting structures that settled in PBEsol, whose conduction band lies too low. A DX centre isn't ruled out.", "These further numbers aren't settled. A state at a charge of 0 isn't counted, since some of the charge is in a band. If it is counted, then by r²SCAN+rVV10's own states, at +1 and 0, (+1/0) lies 0.17 eV inside the conduction band. A carrier in a wide orbital is counted from its band edge there, and moves with it from r²SCAN to HSE06. The energy of so spread an electron depends on the cell. At its one k-point, the perfect crystal's lowest empty level lies 0.36 eV above the conduction-band bottom.", "Br₂ is taken as no richer than at 1000 K and 1 bar, and all else is at 0 K. No growth is in equilibrium with so unstable a crystal. Its own atoms' chemical potentials are on average 0.11 eV higher than those that are used, and one element's may be many times that, which would shift the formation energies, but not the levels.", "The remaining notes are on the crystal's structure and ground state.", "In r²SCAN+rVV10, a gap as narrow as this crystal's is often half the real one, or less."], "on_the_method": {"known_error": "Twenty donors' levels were 0.15 eV from measured ones on average, but the seven deeper than 0.1 eV were 0.4 off and the worst 1.4; formation energies were 0.5 eV off for Schottky and Frenkel pairs, nearly all in halides, and a like calculation of neutral oxygen vacancies was 0.8 eV off."}}, "run_times": {"this_property": ["Our DFT code, r²SCAN single point, 2 runs (11 atoms): 8 s (48 k-points) and 16 s (135 k-points) on 4 vCPUs (AMD EPYC).", "Our DFT code, r²SCAN single point with band energies (11 atoms, 81 k-points, bands at 102 k-points): 15 s on 16 vCPUs (AMD EPYC).", "Our DFT code, r²SCAN single point with band energies, 2 runs (11 atoms, 81 k-points): 17 s (bands at 4 k-points) and 24 s (bands at 41 k-points) on 4 vCPUs.", "Our DFT code, HSE06 single point with band energies (11 atoms, 81 k-points, bands at 7 k-points): 3.1 min on 16 vCPUs (Intel Xeon).", "Our DFT code, HSE06 single point (11 atoms, 81 k-points): 1.7 min on 16 vCPUs (Intel Xeon).", "Our DFT code, r²SCAN DFPT Γ-point phonons, permittivity and Born charges with their ground state (11 atoms, 135 k-points, further k-points of its own for the field's response): 3.1 min on 16 vCPUs (Intel Xeon).", "Our DFT code, r²SCAN DFPT Γ-point phonons with their ground state (11 atoms, 640 k-points): 7.6 min on 16 vCPUs (Intel Xeon).", "pydefect, finite-size charge corrections, 11 runs: 2 to 3 s each on 4 vCPUs (AMD EPYC), summing to 27 s.", "Its runs, timed or not, include those on the perfect crystal, and any on an element, but not those behind its hull of competing phases."]}}